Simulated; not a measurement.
{"formula": "PbIn2I8", "space_group": "C2/m", "property": "band gap", "method": {"name": "HSE06, without phonons or spin–orbit coupling, but for the values that name the coupling", "program": "dft", "known_error": "In our tests on 31 oxides and halides of Zn, Cd, Ga, In, Ge, Sn or Sb, HSE06's gap was nearly always narrower than the measured one, by 0.55 eV on average."}, "notes": ["HSE06's band edges were sought on its k-mesh, at points where the ground state's bands lie at or near their edges, and where its own levels pointed to a narrower gap. So a place that symmetry doesn't fix is usually taken from those bands, and is only rough.", "The change that spin–orbit coupling makes to the gap is from HSE06 made self-consistent with it.", "In our tests on five halides of Tl or Pb, HSE06's gap with the coupling was 0.4 to 1.0 eV narrower than the measured one.", "Coordinates of k are in the reciprocal axes of the conventional cell."], "caution": "The crystal's structure or ground state is in some doubt; see the notes after the results.", "structure": {"cell": {"a": 15.471, "b": 8.683, "c": 7.228, "beta": 93.08}, "sites": [["Pb", "2a", 0, 0, 0], ["In", "4i", 0.1791, 0, 0.616], ["I", "4i", 0.1842, 0, 0.2363], ["I", "4i", 0.3433, 0, 0.7577], ["I", "8j", 0.0853, 0.2498, 0.7353]], "relaxed_in": "r²SCAN+rVV10", "starting_structure": "a calculated one from the Open Quantum Materials Database"}, "values": {"band_gap_eV": 2.58, "gap_type": "indirect", "valence_top_at": "near k = (1, 0.33, −0.5)", "conduction_bottom_at": "Γ", "least_direct_gap_eV": 2.74, "least_direct_gap_at": "Γ", "band_gap_with_spin_orbit_eV": 2.43, "least_direct_gap_with_spin_orbit_eV": 2.46}, "ground_state": {"method": "r²SCAN+rVV10", "program": "dft", "energy_above_hull_meV_per_atom": 28, "band_gap_eV": 2.07, "band_gap_with_spin_orbit_eV": 1.91, "magnetic_order": "none"}, "notes_on_the_results": {"notes": ["The remaining notes are on the crystal's structure and ground state.", "The crystal's relaxation moved far from the starting structure."]}, "run_times": {"this_property": ["HSE06 single point with band energies (11 atoms, 30 k-points, bands at 6 k-points): 48 s on 32 vCPUs (Intel Xeon).", "HSE06 single point with band energies (11 atoms, 9 k-points, bands at 2 k-points): 10 s on 16 vCPUs (AMD EPYC).", "HSE06+SOC single point with band energies (11 atoms, 9 k-points, bands at 2 k-points): 2.0 min on 32 vCPUs (Intel Xeon).", "Together these used 93 vCPU-minutes."]}}